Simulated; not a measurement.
{"compound": "Cu(C7H10F6NO)2", "formula": "C14H20CuF12N2O2", "g_per_mol": 539.9, "ligands_with_charges_guessed_from_their_bond_lengths": {"C7H10F6NO": "CNC(C)CC([O-])(C(F)(F)F)C(F)(F)F, bound by 1 N and 1 O"}, "crystal": "The start is a measured structure (at 295 K, Eddy Lay et al., 2005, doi:10.1021/ic050845h; COD 4309678). As it's used here, it's in P2/c and is made of molecules, with 2 C14H20CuF12N2O2 in a primitive cell.", "method": "Plane-wave PAW DFT in VASP 6.6.1, at 520 eV, without spin–orbit coupling. rev-vdW-DF2 relaxed the crystal, with its cell and in its starting symmetry unless a mode at Γ proved clearly unstable, and the free molecule. r²SCAN-D4, r²SCAN+rVV10 and, in all but the dearest crystals, PBE0-D4 are single points on those structures. The compound is taken to stay this crystal and to evaporate whole: melting, other crystal forms, the loss of a ligand and decomposition weren't calculated, so a value doesn't show that it can be sublimed. Each molecule is in a cube that keeps it over 9 Å from its images, with a dipole correction. The crystal's k-mesh is 3×2×2 for its energies, in a primitive cell of 6.9×11.9×13.1 Å, and repeats over at least 10.5 Å for its relaxation. PBE0's exact exchange is cut off at 7 Å in both phases. No larger or smaller molecule was tried in the vapour. Every method shares rev-vdW-DF2's harmonic vibrations. The crystal has no thermal expansion or disorder, which overstates the entropy of sublimation and the pressure. The gas is ideal, with one conformer and any mirror image. Above its melting point the real pressure is the liquid's, which is lower. The vibrations come from finite differences, of 0.015 Å in the gas and 0.015 Å in the crystal, in a cell of 204 atoms at one k-point, with Phonopy and no dipole–dipole correction. Imaginary modes count as real, and none as under 8 cm⁻¹. By our own approximation, each group that can turn has a weak further spring, so that its entropy tends to a free rotor's and doesn't grow without limit.", "known_errors": ["In a check against measurements, rev-vdW-DF2 met our marks for enthalpies and temperatures, but missed our mark for changes between like compounds. They're mostly halides, carbonyls, cyclopentadienyls and β-diketonates, with no amide or alkoxide. Some vibrations, single points and gases' shapes were redone after its first scores.", "On 69 measured crystals the enthalpy's mean error was 13% in rev-vdW-DF2, 13% in r²SCAN-D4, 19% in r²SCAN+rVV10 and 11% in PBE0-D4, with biases of +8%, +3%, +17% and +3%. Part of that is the measurements', as two of one compound differ by 13% on average, in the 39 that have several. In rev-vdW-DF2 the change between 92 like pairs was off by 14 kJ/mol (81% of its mean size), with the right sign in 40 of the 53 changes of 10 kJ/mol or more.", "On 29, the kelvins at which a measured pressure is reached were off by 8%, 12%, 8% and 12%, in that order of methods, and the pressures by a mean 1.0, 1.6, 1.0 and 1.7 powers of ten. For the 16 metal-organics, hypothetical packings included, log10 of the calculated pressure over the measured one averaged +1.2, +1.9, +0.1 and +2.4, and 9 M(acac)3's entropies of sublimation were 12 to 20% too high, which r²SCAN+rVV10's high enthalpies offset.", "Hypothetical packings were off by 24% in 25 enthalpies and 15% in 6 temperatures, in rev-vdW-DF2. The worst temperature, ZrBr4's, was off by -44%.", "A second DFT program, our DFT code, repeated 44 early crystals' static energies on the same structures. It differed by a mean 1.5% in r²SCAN+rVV10, but was always lower in rev-vdW-DF2: by 4 to 7% for compounds with carbon, and by up to 18% for halides.", "In small crystals, 680 eV (six tested) or finer grids (five) moved the static energies by 0.6% at most. Another 3 Å on the least vacuum and the mesh's least repeat (eleven) moved them by up to 0.3%, or 2% in SbI3. A larger cell for the vibrations moved six crystals' entropies by up to 1.6%, and their lowest optical modes by up to 7%, but in 39 whose first cell had forces of over 0.04 eV/Å it moved the entropy by up to 6%, and in 17 of those a low mode by 10 to 58%. ", "For a random 30 early molecules of over 35 atoms, a longer search of the gas's shapes, from another seed, gained at most 0.6 kJ/mol (0.3% of the static energy). "], "spin": {"net_unpaired_electrons": "1", "about": "The lowest that was found in r²SCAN, for the molecule in its starting shape. It's held in both phases, with the crystal's molecules parallel.", "others_in_kJ_per_mol_above_it": {"3": 490}}, "sublimation": [{"change": "Cu(C7H10F6NO)2, crystal → Cu(C7H10F6NO)2, gas", "static_energy_kJ_per_mol": {"rev-vdW-DF2": 123.4, "r²SCAN-D4": 115.1, "r²SCAN+rVV10": 138.7, "PBE0-D4": 106.3, "range": "32.4 kJ/mol, 27% of their mean size"}, "enthalpy_at_298_K_kJ_per_mol": {"rev-vdW-DF2": 117.6, "r²SCAN-D4": 109.3, "r²SCAN+rVV10": 132.9, "PBE0-D4": 100.5, "range": "32.4 kJ/mol, 28% of their mean size"}, "entropy_at_298_K_and_1_bar_J_per_mol_K": 218, "zero_point_change_kJ_per_mol": -3.6}], "vapour_pressure_over_the_crystal": {"°C": [25, 100, 150, 200], "log10_Pa": {"r²SCAN-D4": [-2.7, 1.1, 2.9, 4.3], "r²SCAN+rVV10": [-6.9, -2.2, 0.0, 1.7], "PBE0-D4": [-1.2, 2.3, 4.0, 5.2]}, "K_at_which_it_is_133_Pa_(1_Torr)": {"rev-vdW-DF2": 431, "r²SCAN-D4": 400, "r²SCAN+rVV10": 489, "PBE0-D4": 368, "range": "121 K, 29% of their mean size"}}, "parts_of_the_first_static_energy_kJ_per_mol": {"parting_the_rigid_molecules_in_rev-vdW-DF2": 144.1, "their_relaxing_in_the_gas_in_rev-vdW-DF2": -20.7, "the_D4_term_of_r²SCAN-D4": 64.8, "the_D4_term_of_PBE0-D4": 96.3}, "in_rev-vdW-DF2": {"mean_bonds_Å": {"measured": {"Cu–O": 1.874, "Cu–N": 2.023}, "relaxed_crystal": {"Cu–O": 1.918, "Cu–N": 2.035}, "gas": {"Cu–O": 1.916, "Cu–N": 2.044}}, "crystal": {"density_g_per_cm3": 1.782, "short_contacts_between_molecules_Å": {"F···H": 2.35, "F···C": 3.09, "C···H": 2.95, "Cu···F": 4.32}, "lowest_optical_modes_at_Γ_cm-1": "15 16 28 28 28 29 35 36 37 38 39 41", "space_group": "P2/c", "hall_symbol": "-P 2yc", "cell_Å_and_degrees": [11.898, 6.936, 14.057, 90.0, 119.853, 90.0], "fractional_sites": "Cu 0.0000 0.2859 0.2500; F 0.6552 0.1549 0.9330; F 0.5685 0.4417 0.8784; F 0.7444 0.3639 0.8738; F 0.8758 0.6965 0.1600; F 0.6801 0.7438 0.0212; F 0.8431 0.6921 0.9926; O 0.8869 0.3237 0.0957; N 0.8569 0.2102 0.2820; C 0.6214 0.1312 0.2058; C 0.6843 0.3457 0.9345; C 0.7911 0.6374 0.0556; C 0.6940 0.3795 0.1178; C 0.7699 0.4155 0.0552; C 0.9023 0.0333 0.3502; C 0.7281 0.1890 0.1809; H 0.5286 0.1176 0.1289; H 0.6096 0.2413 0.2569; H 0.6417 0.9920 0.2486; H 0.7135 0.4983 0.1764; H 0.5892 0.3843 0.0596; H 0.0013 0.0590 0.4172; H 0.9024 0.9131 0.2994; H 0.8401 0.9954 0.3847; H 0.7402 0.0749 0.1321; H 0.8519 0.3196 0.3293"}, "gas": {"Cu(C7H10F6NO)2": {"search": "The learned potential OrbMol-v2 relaxed 16 shaken starts, with any groups turned, and no other isomer tried. DFT relaxed the shape that it has in the crystal's start, and the potential's lowest. They ended within 0.3 kJ/mol.", "ligand_atoms_at_bonding_distance": "Cu has 2 N and 2 O", "dipole_D_in_r²SCAN": 2.03, "symmetry_within_0.3_Å": {"symmetry_number": 2, "is_chiral": true}, "lowest_modes_cm-1": "22 27 29 40 41 48 49 66 69 78 83 97", "structure_Å": "Cu 0.238 0.551 0.550; F -1.764 4.076 -1.269; F -3.242 3.026 -2.503; F -3.502 3.140 -0.327; F -1.978 -0.713 -1.057; F -3.107 0.294 -2.647; F -3.772 0.438 -0.558; F 3.079 -2.040 -1.044; F 0.939 -1.688 -1.344; F 1.645 -3.675 -0.732; F 4.016 -1.953 1.514; F 2.573 -2.206 3.139; F 2.894 -3.830 1.700; O -1.281 1.651 0.160; O 1.778 -0.502 0.989; N 1.397 1.507 -0.836; N -0.892 -0.340 2.002; C 1.500 2.676 -3.045; C -1.388 -2.419 3.302; C -2.581 2.978 -1.305; C -2.676 0.437 -1.362; C 1.852 -2.342 -0.542; C 2.801 -2.468 1.814; C -0.636 1.629 -2.228; C 0.291 -2.428 1.430; C -1.743 1.672 -1.132; C 1.659 -1.868 0.937; C 2.464 2.230 -0.112; C -1.204 0.683 3.024; C 0.652 2.349 -1.814; C -0.328 -1.601 2.561; H 0.953 3.360 -3.710; H 1.728 1.759 -3.615; H 2.448 3.161 -2.775; H -1.876 -1.838 4.098; H -0.928 -3.302 3.769; H -2.166 -2.772 2.604; H -0.393 0.576 -2.450; H -1.023 2.061 -3.163; H -0.416 -2.444 0.582; H 0.412 -3.473 1.752; H 2.961 1.523 0.564; H 2.006 3.042 0.472; H 3.212 2.664 -0.795; H -1.628 1.558 2.515; H -1.922 0.317 3.775; H -0.272 0.966 3.534; H 0.401 3.275 -1.277; H 0.459 -1.288 3.264; H 1.819 0.707 -1.327; H -1.753 -0.553 1.481"}}}, "run_times": ["r²SCAN single point on a molecule, to choose its spin, in VASP, 2 runs (51 atoms): 152 to 182 s each on 16 vCPUs (AMD EPYC).", "rev-vdW-DF2 relaxation of a crystal and its cell in VASP (102 atoms): 1,040 s on 16 vCPUs (AMD EPYC).", "rev-vdW-DF2 force constants of a crystal by finite differences in VASP, 10 runs (204 atoms): 2,391 to 3,814 s each on 32 vCPUs (AMD EPYC).", "phonons and free energies from the force constants, in Phonopy (102 atoms): 4 s on 4 vCPUs (AMD EPYC).", "single points on a crystal, up to r²SCAN+rVV10, in VASP (102 atoms): 1,601 s on 16 vCPUs (AMD EPYC).", "single points on a crystal, up to PBE0, in VASP (102 atoms): 30,453 s on 32 vCPUs (Intel Xeon).", "rev-vdW-DF2 single point on a molecule in its crystal's shape, in VASP (51 atoms): 441 s on 16 vCPUs (AMD EPYC).", "a search of a molecule's shapes, with the learned potential OrbMol-v2 (51 atoms): 58 s on 8 vCPUs (Intel Xeon).", "rev-vdW-DF2 relaxation of a molecule in VASP, 2 runs (51 atoms): 1,749 to 2,555 s each on 16 vCPUs (AMD EPYC).", "rev-vdW-DF2 force constants of a molecule by finite differences in VASP, 5 runs (51 atoms): 2,891 to 5,221 s each on 16 vCPUs (AMD EPYC).", "single points on a molecule, up to r²SCAN+rVV10, in VASP (51 atoms): 1,147 s on 16 vCPUs (AMD EPYC).", "single points on a molecule, up to PBE0, in VASP (51 atoms): 1,292 s on 16 vCPUs (AMD EPYC)."]}